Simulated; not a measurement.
{"formula": "ScTi2Ni4Ge4", "space_group": "Immm", "property": "optical response and colour of a metal", "method": {"name": "r²SCAN", "program": "dft", "known_error": "In our tests on 21 metals, its reflectance near 633 nm missed the measured one by 4 percentage points in the median, but by 19 to 28 in copper, TiN and AuAl₂, and in an earlier test by 38 in VN."}, "notes": ["The spectrum is that of independent particles, without local fields or spin–orbit coupling. The free electrons' damping isn't calculated, but taken as 0.1 eV. The transitions between bands are smeared by 0.1 eV, and their lifetimes, which would smooth peaks and dips, are left out.", "A reflectance is a flat surface's at normal incidence, and the colour is that of its mirror reflection in daylight. They and ε are means over polarisations. The film is free-standing and has that mean ε, and the sunlight is AM1.5G. The sphere is far smaller than the wavelength, and a value for a range is a mean over photon energy.", "The lowest plasmon is taken as the first energy at which ε₁ rises through zero with an ε₂ under 2, or under 5 if that zero is sharp. The strongest peak of energy loss can lie far higher. Over 8 eV ε₁ often grazes zero, so the plasmon can be many eV wide, and another zero could have counted. Its energy hasn't been tested against measurement."], "structure": {"cell": {"a": 3.78, "b": 6.555, "c": 12.49}, "sites": [["Sc", "2a", 0, 0, 0], ["Ti", "4j", 0.5, 0, 0.3757], ["Ni", "8l", 0, 0.3006, 0.3222], ["Ge", "4h", 0, 0.1913, 0.5], ["Ge", "4i", 0, 0, 0.2198]], "relaxed_in": "r²SCAN", "starting_structure": "a calculated one from the Open Quantum Materials Database"}, "values": {"unscreened_plasma_energy_of_free_electrons_eV": 2.23, "least_unscreened_plasma_energy_over_polarisations_eV": 1.71, "polarisation_of_plasmon_and_onset": "along a", "lowest_plasmon_eV": 17.93, "interband_onset_eV": null, "reflectance_percent": {"450 nm": 51, "550 nm": 56, "633 nm": 53, "650 nm": 52}, "permittivity_at_633_nm": {"ε1": 8.0, "ε2": 24}, "interband_ε2": {"0.5 eV": 37, "0.75 eV": 23, "1 eV": 26, "1.25 eV": 27, "1.5 eV": 28, "2 eV": 24, "3 eV": 15, "5 eV": 9.4}, "colour_CIELAB": {"L*": 79, "a*": -2, "b*": 4, "C*": 4}, "sunlight_absorbed_by_an_opaque_piece_percent": 47, "daylight_through_a_10_nm_film_percent": 19, "width_of_hyperbolic_range_eV": 0.0, "absorption_of_a_small_sphere_in_water_um2_per_um3": {"400 to 700 nm": 13, "700 to 1350 nm": 3.8}, "mean_interband_ε2_from_800_to_2500_nm": 27}, "ground_state": {"method": "r²SCAN", "program": "dft", "energy_above_hull_meV_per_atom": 29, "magnetic_order": "none"}, "notes_on_the_results": {"notes": ["The free electrons' plasma energy is 2.23 eV (2.5 along a, 2.4 along b and 1.7 along c). The plasmon is given for light polarised along a, where the crystal conducts best. That polarisation's ε₁ first rises through zero at 0.33 eV, but with an ε₂ of 62 that is too damped to count as a plasmon. The lowest zero that is sharp, or has little loss, is the plasmon at 17.93 eV.", "Up to 8 eV, the mean ε₂ of the transitions between bands has a local peak of 29 at 1.2 eV. For light polarised along a, the ε₂ of the transitions between bands is already over 1 at 0.3 eV, the lowest energy that is looked at, so no onset is given. A clear window, in which it stays under 1 just above the plasmon, is looked for only where the plasmon lies under 5 eV.", "The absorption of a small sphere of it in water has no strong, clear peak between 0.5 and 5 eV, but rises to 48 μm² per μm³ by 5 eV. The sphere's plasmon needs ε₁ near −3.5 and a small ε₂.", "From 3.73 eV to 5.64 eV, ε₁ is negative for one polarisation and positive for another, and that is the widest of several such stretches. But to count as hyperbolic it has to be larger in size than ε₂ in both, and no such range is 0.05 eV wide. Within that stretch it comes nearest at 4.04 eV, where ε is −1.9 + 12i along a, 2.5 + 10i along b and 0.13 + 10i along c."]}, "run_times": {"this_property": ["r²SCAN single point with independent-particle optics (11 atoms, 432 k-points, 166 bands, k·p interpolation between the k-points): 2.9 min on 4 vCPUs (AMD EPYC)."]}}